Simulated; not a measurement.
{"material": "amorphous SiO₂/largely crystalline HfO₂ with an oxide layer of 75% Ga and 25% W", "family": "dipole layers between amorphous silica and largely crystalline hafnia", "design": {"dopant": "W", "codopant": "Ga", "share": 75}, "added_cations_1e14_per_cm2": {"Ga": 5.44, "W": 1.81}, "method": "Learned potentials made this structure. NEP89 quenched the two films, and PET-MAD relaxed them, and then, with every mass set to 25 u, melted the middle of the stack at 5000 K, held it at 3200 K for 4.5 ps, cooled it to 1400 K in 9 ps and then to 100 K, and relaxed it. r²SCAN at 500 eV (PAW, Γ point, dipole correction) then relaxed it for up to 12 steps, towards 0.12 eV/Å. Atoms tagged 0 stayed where the potentials put them, and those tagged 2 moved as one body. The undoped stacks' and crystalline oxides' values were calculated beforehand in the DFT code, with the same PAW files. A threshold shift is the vacuum step of a blank, which is the same stack with a layer of HfO₂, less this stack's.", "check_against_measurements": "This method missed its check: for six elements, differences between mean shifts were 0.32 V off, where 0.25 was allowed and predicting no change gives 0.44. That supports a large change's direction, and not its size. The other quantities are unchecked. No measured shift was compared for Ga. No measured shift was compared for W.", "limits": "There is no silicon channel, gate metal or fixed charge, and the layer was put at the interface by hand. The potentials have no explicit long-range electrostatics. PET-MAD's energies favour large dipoles more than r²SCAN's do, so it probably exaggerates differences between layers. The slab's free faces can set its gap. The melt's height is fixed by an assumed volume for each oxide, which the added thickness mostly repeats.", "note": "This is one small glass. Its step scatters from glass to glass by 0.6 to 1.2 V, depending on the layer, so only the mean of many is a prediction. A state's shares are as the DFT code divides it among the atoms, and another division would give other shares.", "zero_of_the_shifts": "The blank only adds HfO₂ to HfO₂, which should shift nothing, yet its vacuum step lies 0.26 ± 0.05 V from that of the stack with no layer, for an unknown cause. So the zero of these shifts is unsure by about that much, and those from the blank were mostly more negative than the measured ones.", "threshold_shift_of_all_cells_V": {"mean": 0.185, "standard_error": 0.071, "cells": 127, "mean_from_the_stack_with_no_layer": 0.453}, "r2SCAN": {"vacuum_step_hafnia_less_silica_eV": -2.075, "slab_gap_eV": 3.254, "highest_filled_state_shares": {"Si": 0.0, "O": 0.94, "Hf": 0.05, "Ga": 0.01, "W": 0.0}, "lowest_empty_state_shares": {"Si": 0.02, "O": 0.39, "Hf": 0.03, "Ga": 0.01, "W": 0.55}, "threshold_shift_V": 1.453, "largest_force_left_eV_per_angstrom": 0.102, "dopants": {"Ga": {"effective_coordination_number": 4.3, "oxygen_bond_angstrom": 1.882, "share_of_its_oxygens_on_Si": 0.33, "share_of_its_oxygens_on_Hf": 0.58}, "W": {"effective_coordination_number": 4.59, "oxygen_bond_angstrom": 1.833, "share_of_its_oxygens_on_Si": 0.4, "share_of_its_oxygens_on_Hf": 0.3}}, "Si_O_Si_bridges": 41, "oxygens_on_one_Si": 14, "O_O_bonds": 0}, "structure_from_the_learned_potentials": {"cell_angstrom": [10.5, 10.5, 29.0], "elements": "Si O O Si Si O O O O Si O O O Si O Si O Si O O O O Si O Si Si Si Si O O Si O O O Si Si Si Si O O O O Si O O O Si O O O O O O O O Si O O O O O O O O O Si O Si O Si O Si O O O Hf O O Hf O Hf Hf Hf O O Hf Hf O Hf O O O Hf O Hf O O O O O Hf Hf O O Hf O Hf O O O O O O Hf Hf O O Hf O O O O O Hf O Hf O O O Hf O Hf O O O Hf Hf O O Hf O O O O O O O Ga O Ga O Ga O O O O O W Ga O O O O Ga Ga O W", "tags": "01111010111010101101110001110011001101001000010100111111110111100010000121221121212121122221121111212221221111211112212212112222221221121211212111111111111111111111111", "positions_angstrom": [[6.169, 8.598, 8.384], [9.351, 0.474, 12.086], [0.61, 2.401, 12.014], [8.713, 10.304, 10.791], [9.883, 3.222, 11.364], [3.147, 6.063, 6.625], [4.224, 6.287, 10.381], [7.966, 6.501, 5.881], [5.538, 8.302, 9.829], [9.364, 7.221, 12.215], [10.458, 8.457, 18.166], [3.481, 0.656, 8.044], [8.371, 3.179, 11.947], [1.668, 5.991, 7.315], [8.953, 6.966, 10.676], [1.436, 3.488, 6.015], [2.05, 0.219, 12.08], [1.975, 1.773, 12.561], [7.749, 8.847, 8.575], [2.09, 3.999, 16.317], [4.928, 1.306, 10.038], [2.493, 8.258, 10.89], [9.06, 3.06, 6.361], [9.16, 4.525, 7.006], [2.323, 1.757, 8.232], [0.991, 5.498, 12.453], [5.322, 5.286, 11.02], [2.668, 6.746, 10.275], [2.502, 4.258, 5.002], [5.231, 5.897, 5.224], [8.905, 7.908, 9.322], [10.259, 4.767, 11.731], [0.892, 1.212, 8.754], [1.892, 6.64, 8.794], [5.841, 8.968, 11.287], [2.299, 3.749, 14.744], [6.396, 6.218, 6.368], [2.969, 9.384, 11.99], [6.425, 4.864, 7.306], [9.197, 1.808, 7.394], [0.399, 7.003, 12.692], [5.918, 7.503, 7.224], [6.14, 3.351, 6.729], [2.119, 2.193, 6.68], [5.834, 2.175, 7.798], [2.873, 2.829, 9.311], [3.899, 4.96, 5.652], [6.001, 7.853, 12.433], [10.445, 3.09, 5.421], [4.702, 3.563, 5.98], [3.435, 8.487, 18.341], [3.292, 2.445, 11.898], [2.106, 5.639, 11.32], [1.445, 4.791, 13.816], [6.81, 5.579, 10.519], [3.999, 2.572, 10.463], [4.944, 3.832, 10.491], [9.944, 3.095, 9.748], [7.493, 2.953, 5.846], [5.745, 4.963, 12.693], [8.703, 0.897, 9.619], [9.689, 9.148, 10.077], [2.065, 2.229, 14.146], [9.209, 6.753, 8.212], [0.376, 6.528, 6.394], [5.028, 0.92, 8.463], [8.373, 6.158, 13.031], [9.854, 1.72, 8.877], [5.696, 10.062, 7.963], [9.309, 6.097, 6.764], [1.32, 4.409, 7.375], [10.462, 7.217, 17.044], [7.301, 10.067, 22.18], [8.468, 1.007, 18.137], [2.047, 2.331, 23.945], [5.551, 3.703, 22.47], [6.467, 6.252, 14.966], [9.133, 6.167, 19.72], [3.803, 6.286, 23.573], [1.937, 8.674, 20.3], [2.051, 3.701, 22.472], [5.363, 9.9, 18.304], [9.05, 8.953, 22.473], [7.435, 8.712, 18.325], [5.554, 5.141, 23.996], [7.451, 1.957, 19.879], [0.356, 7.188, 19.915], [7.3, 7.541, 21.989], [0.303, 6.288, 23.573], [0.298, 7.54, 21.988], [9.051, 7.582, 23.946], [5.5, 8.631, 20.203], [7.702, 1.768, 16.354], [5.553, 10.391, 23.996], [2.091, 4.502, 18.286], [3.869, 4.108, 14.361], [0.98, 6.269, 17.864], [8.965, 3.449, 20.24], [2.048, 7.581, 23.948], [5.559, 3.379, 20.374], [2.05, 8.952, 22.474], [7.303, 6.288, 23.572], [3.796, 7.54, 21.989], [0.621, 0.418, 18.932], [0.301, 1.038, 23.57], [0.301, 10.066, 22.182], [0.138, 2.185, 19.887], [5.329, 4.624, 16.509], [3.804, 5.936, 18.163], [8.571, 0.758, 15.012], [0.297, 2.29, 21.986], [2.182, 9.771, 16.44], [2.058, 2.985, 20.209], [8.82, 4.543, 18.137], [7.316, 7.334, 19.866], [9.051, 10.391, 23.996], [3.794, 2.29, 21.987], [5.496, 4.65, 18.678], [0.303, 4.817, 22.183], [2.052, 10.39, 23.997], [3.521, 0.44, 18.798], [5.548, 2.333, 23.942], [2.047, 5.963, 20.094], [3.741, 7.202, 19.951], [2.054, 5.14, 23.998], [3.801, 1.039, 23.571], [9.048, 2.333, 23.942], [3.801, 4.816, 22.183], [5.549, 7.582, 23.944], [9.051, 3.704, 22.47], [5.489, 6.097, 20.147], [7.302, 1.039, 23.569], [3.8, 10.066, 22.183], [9.093, 8.657, 20.354], [3.854, 3.387, 18.441], [5.55, 8.954, 22.472], [3.992, 2.045, 19.903], [7.296, 2.292, 21.986], [5.776, 0.842, 19.792], [7.232, 7.482, 16.634], [9.052, 5.141, 23.996], [9.079, 0.872, 20.474], [7.302, 4.818, 22.18], [5.382, 8.215, 16.851], [0.293, 7.753, 15.58], [8.803, 8.576, 12.868], [6.042, 0.668, 17.001], [3.81, 7.313, 16.904], [7.762, 8.568, 15.157], [7.22, 7.581, 13.709], [0.535, 9.872, 14.235], [9.269, 10.224, 13.73], [7.162, 9.88, 11.103], [6.626, 3.129, 14.772], [7.095, 3.343, 18.366], [2.89, 8.824, 13.527], [9.081, 6.396, 16.909], [1.762, 8.815, 15.026], [2.06, 9.801, 18.621], [2.767, 7.228, 15.494], [0.237, 3.697, 18.479], [7.039, 5.972, 18.204], [4.498, 9.787, 11.703], [7.644, 4.82, 11.953], [9.331, 10.051, 19.045], [8.795, 3.474, 16.528], [5.605, 4.548, 14.756]]}, "structure_after_r2SCAN": {"cell_angstrom": [10.5, 10.5, 29.0], "elements": "Si O O Si Si O O O O Si O O O Si O Si O Si O O O O Si O Si Si Si Si O O Si O O O Si Si Si Si O O O O Si O O O Si O O O O O O O O Si O O O O O O O O O Si O Si O Si O Si O O O Hf O O Hf O Hf Hf Hf O O Hf Hf O Hf O O O Hf O Hf O O O O O Hf Hf O O Hf O Hf O O O O O O Hf Hf O O Hf O O O O O Hf O Hf O O O Hf O Hf O O O Hf Hf O O Hf O O O O O O O Ga O Ga O Ga O O O O O W Ga O O O O Ga Ga O W", "tags": "01111010111010101101110001110011001101001000010100111111110111100010000121221121212121122221121111212221221111211112212212112222221221121211212111111111111111111111111", "positions_angstrom": [[6.169, 8.598, 8.384], [9.318, 0.367, 12.124], [0.565, 2.347, 11.773], [8.68, 10.263, 10.798], [9.831, 3.226, 11.233], [3.147, 6.063, 6.625], [4.182, 6.223, 10.36], [7.966, 6.501, 5.881], [5.505, 8.287, 9.814], [9.21, 7.128, 12.222], [10.007, 7.976, 18.051], [3.481, 0.656, 8.044], [8.355, 3.079, 11.88], [1.668, 5.991, 7.315], [8.817, 6.96, 10.672], [1.436, 3.488, 6.015], [1.932, 0.102, 12.018], [1.849, 1.661, 12.437], [7.749, 8.847, 8.575], [1.754, 3.711, 16.197], [4.915, 1.245, 10.049], [2.459, 8.198, 10.886], [9.06, 3.06, 6.361], [9.16, 4.525, 7.006], [2.323, 1.757, 8.232], [0.868, 5.459, 12.397], [5.26, 5.203, 10.984], [2.636, 6.698, 10.276], [2.502, 4.258, 5.002], [5.231, 5.897, 5.224], [8.879, 7.893, 9.321], [10.169, 4.777, 11.582], [0.892, 1.212, 8.754], [1.892, 6.64, 8.794], [5.784, 8.917, 11.292], [2.011, 3.573, 14.63], [6.396, 6.218, 6.368], [2.894, 9.296, 12.012], [6.425, 4.864, 7.306], [9.197, 1.808, 7.394], [0.266, 6.954, 12.69], [5.918, 7.503, 7.224], [6.14, 3.351, 6.729], [2.119, 2.193, 6.68], [5.834, 2.175, 7.798], [2.853, 2.812, 9.323], [3.899, 4.96, 5.652], [5.903, 7.733, 12.379], [10.445, 3.09, 5.421], [4.702, 3.563, 5.98], [3.01, 7.972, 18.227], [3.232, 2.311, 11.886], [2.064, 5.623, 11.357], [1.17, 4.643, 13.739], [6.756, 5.485, 10.512], [3.964, 2.494, 10.471], [4.901, 3.752, 10.453], [9.87, 3.157, 9.621], [7.493, 2.953, 5.846], [5.607, 4.798, 12.643], [8.731, 0.899, 9.668], [9.668, 9.113, 10.092], [1.804, 2.064, 14.026], [9.209, 6.753, 8.212], [0.376, 6.528, 6.394], [5.028, 0.92, 8.463], [8.257, 6.01, 13.012], [9.854, 1.72, 8.877], [5.696, 10.062, 7.963], [9.309, 6.097, 6.764], [1.32, 4.409, 7.375], [10.079, 6.772, 16.89], [6.852, 9.476, 22.059], [8.079, 0.576, 18.026], [1.599, 1.74, 23.824], [5.103, 3.112, 22.349], [6.251, 5.907, 14.869], [8.717, 5.641, 19.623], [3.354, 5.695, 23.452], [1.505, 8.134, 20.181], [1.602, 3.11, 22.352], [4.923, 9.408, 18.19], [8.602, 8.362, 22.352], [7.033, 8.273, 18.286], [5.105, 4.55, 23.875], [7.0, 1.433, 19.749], [-0.078, 6.67, 19.778], [6.851, 6.95, 21.868], [-0.146, 5.697, 23.452], [-0.151, 6.949, 21.867], [8.602, 6.992, 23.825], [5.047, 8.078, 20.097], [7.241, 1.381, 16.284], [5.104, 9.8, 23.875], [1.664, 4.034, 18.188], [3.57, 3.968, 14.232], [0.584, 5.826, 17.745], [8.521, 2.9, 20.12], [1.599, 6.99, 23.827], [5.138, 2.835, 20.241], [1.601, 8.361, 22.353], [6.854, 5.697, 23.451], [3.347, 6.949, 21.868], [0.184, -0.115, 18.842], [-0.148, 0.448, 23.45], [-0.148, 9.475, 22.061], [-0.312, 1.644, 19.75], [5.02, 4.294, 16.383], [3.39, 5.444, 18.04], [8.159, 0.417, 14.958], [-0.152, 1.698, 21.865], [1.843, 9.325, 16.409], [1.611, 2.427, 20.106], [8.407, 4.056, 18.017], [6.887, 6.81, 19.766], [8.602, 9.8, 23.875], [3.346, 1.698, 21.866], [5.077, 4.147, 18.54], [-0.146, 4.226, 22.062], [1.603, 9.799, 23.876], [3.08, -0.067, 18.699], [5.1, 1.742, 23.821], [1.62, 5.42, 19.964], [3.322, 6.675, 19.823], [1.605, 4.549, 23.877], [3.353, 0.448, 23.45], [8.6, 1.742, 23.821], [3.353, 4.225, 22.062], [5.1, 6.991, 23.823], [8.603, 3.112, 22.349], [5.054, 5.55, 20.032], [6.853, 0.448, 23.448], [3.352, 9.474, 22.062], [8.677, 8.107, 20.252], [3.418, 2.9, 18.327], [5.102, 8.362, 22.351], [3.55, 1.535, 19.778], [6.848, 1.701, 21.865], [5.34, 0.304, 19.693], [6.874, 7.034, 16.571], [8.604, 4.55, 23.875], [8.61, 0.314, 20.361], [6.853, 4.227, 22.059], [4.997, 7.712, 16.773], [-0.021, 7.377, 15.476], [8.592, 8.43, 12.922], [5.607, 0.198, 16.924], [3.418, 6.815, 16.78], [7.492, 8.228, 15.238], [7.04, 7.366, 13.702], [0.283, 9.617, 14.244], [9.075, 10.066, 13.707], [7.116, 9.834, 11.117], [6.228, 2.745, 14.636], [6.659, 2.835, 18.21], [2.71, 8.708, 13.534], [8.707, 5.929, 16.78], [1.467, 8.457, 14.931], [1.629, 9.284, 18.515], [2.458, 6.842, 15.305], [-0.18, 3.197, 18.36], [6.656, 5.489, 18.126], [4.433, 9.713, 11.765], [7.554, 4.675, 11.925], [8.854, 9.52, 18.922], [8.377, 3.061, 16.388], [5.332, 4.246, 14.623]]}, "run_times": ["melt and quench of 2 cells with the learned potential PET-MAD, 64 runs (167 atoms): 2,090 to 6,713 s each on 4 vCPUs (AMD EPYC, Intel Xeon).", "r²SCAN relaxation, 127 runs (167 atoms): 114 to 1,337 s each on 16 vCPUs (AMD EPYC, Intel Xeon).", "HSE06 single point, 4 runs (167 atoms): 432 to 1,443 s each on 16 vCPUs (AMD EPYC, Intel Xeon)."]}